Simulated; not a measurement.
{"formula": "Cr5Rh6Ir", "space_group": "Immm", "property": "altermagnetism and spin splitting", "method": {"name": "r²SCAN", "program": "dft", "known_error": "Its classing of a given order agreed with a second analysis for all 137 antiferromagnets in our tests, so it is as sure as the calculated order and structure."}, "notes": ["The values leave out spin–orbit coupling.", "The remaining notes are on the crystal's structure and ground state.", "r²SCAN puts the magnetic metals Cr, Fe and Co too low in energy beside many of their compounds, so one that has been made can seem unstable, most of all where that element is among its competing phases.", "r²SCAN can give a metal moments that are too large, or that the real one lacks, and can choose the wrong order.", "r²SCAN's large moments on Cr made several metals' volumes over 5% too large in our tests."], "values": {"is_altermagnet": false, "largest_spin_moment_within_a_sphere_μB": 2.88}, "structure": {"cell": {"a": 3.817, "b": 7.471, "c": 11.447}, "sites": [["Cr", "2a", 0, 0, 0], ["Cr", "4i", 0, 0, 0.3386], ["Cr", "4j", 0.5, 0, 0.1657], ["Rh", "4h", 0, 0.2521, 0.5], ["Rh", "8l", 0, 0.2491, 0.1669], ["Ir", "2d", 0.5, 0, 0.5]], "relaxed_in": "r²SCAN", "starting_structure": "a calculated one from the Alexandria database"}, "ground_state": {"method": "r²SCAN", "program": "dft", "energy_above_hull_meV_per_atom": 7, "magnetic_order": "antiferromagnetic"}, "notes_on_the_results": {"notes": ["In the calculated order, spins are opposed in all of the Cr1–Cr3 pairs at 2.69 Å and in all of the Cr2–Cr3 pairs at 2.75 Å. An element's sites are numbered as they come in the structure. The real crystal's pattern can be another.", "It isn't an altermagnet, since a translation takes one spin's atoms to the other's, which makes the two spins' bands the same at every k-point. None of the orders that were searched is one."]}}